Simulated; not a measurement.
{"formula": "CaPd2As2", "space_group": "I4/mmm", "property": "electric field gradients and quadrupole couplings", "method": {"name": "r²SCAN", "program": "dft", "known_error": "In our tests on 74 crystals, 83 quadrupole couplings of various elements lay typically 10% from the measured ones, and within 25% four times in five, though small ones can be far off."}, "notes": ["The gradients are for atoms at rest. Vzz is the tensor's principal value of largest size. A coupling is the size of eQVzz/h, for the isotope's tabulated quadrupole moment Q (Stone, IAEA, INDC(NDS)-0833, 2021)."], "caution": "Some of these results are doubtful; see the notes after them.", "structure": {"cell": {"a": 4.305, "c": 10.213}, "sites": [["Ca", "2a", 0, 0, 0], ["Pd", "4d", 0, 0.5, 0.25], ["As", "4e", 0, 0, 0.38]], "relaxed_in": "r²SCAN", "starting_structure": "a calculated one from the Materials Project"}, "values": {"sites": {"Ca": {"Vzz_1e21_V_per_m2": -0.55, "asymmetry": 0.0, "isotope": "43Ca", "quadrupole_coupling_size_MHz": 0.544, "highest_NQR_line_MHz": 0.116}, "Pd": {"Vzz_1e21_V_per_m2": null}, "As": {"Vzz_1e21_V_per_m2": 12.0, "asymmetry": 0.0, "Vzz_axis": "along c (towards a neighbouring As)", "isotope": "75As", "quadrupole_coupling_size_MHz": 89.9, "highest_NQR_line_MHz": 45.0}}}, "ground_state": {"method": "r²SCAN", "program": "dft", "energy_above_hull_meV_per_atom": 15, "magnetic_order": "none"}, "notes_on_the_results": {"notes": ["In 10²¹ V/m², Vzz comes out as +1.85 (asymmetry 0.00) at Pd. That isn't given as a value, since it's what is left of large parts that cancel, on which our codes have disagreed.", "By Löwdin's projections, As's p orbital along the axis of Vzz holds 1.04 electrons, and the two across it 1.32 each on average. These counts move charge from anions to cations, so they compare only between sites with like neighbours, and to about 0.03 electron. They can explain a change of tens of percent in a gradient, but no smaller one.", "At Ca, a coarser mesh of k-points may change the gradient by up to a quarter, or by 0.04 × 10²¹ V/m² where it is small."]}, "run_times": {"this_property": ["r²SCAN single point with electric field gradients, 2 runs (5 atoms): 7 s (2,025 k-points) and 14 s (4,096 k-points) on 4 vCPUs (AMD EPYC).", "r²SCAN single point (5 atoms, 972 k-points): 6 s on 4 vCPUs (AMD EPYC).", "Together these used 1.8 vCPU-minutes."]}}